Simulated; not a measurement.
{"formula": "Y3CoSi2", "space_group": "Pnma", "property": "electric field gradients and quadrupole couplings", "method": {"name": "r²SCAN", "program": "dft", "known_error": "In our tests on 74 crystals, none a known magnet or with a U, 83 quadrupole couplings lay typically 10% from the measured ones, but small ones can be far off, and in four salts with nearly degenerate d orbitals Fe's Mössbauer splittings were mostly 1.6 to 3 times too large."}, "notes": ["The gradients are for atoms at rest. Vzz is the tensor's principal value of largest size. A coupling is the size of eQVzz/h, for the isotope's tabulated quadrupole moment Q (Stone, IAEA, INDC(NDS)-0833, 2021). A site's number counts its element's sites in the structure's order.", "The gradients are those of the magnetic state, whose order, uneven filling of the orbitals or slight distortion can give a site a gradient or an asymmetry that the structure's symmetry forbids. Where it makes a site's atoms differ, the largest is given. An NQR line leaves out the hyperfine field of that order, which would split it.", "The remaining notes are on the crystal's structure and ground state.", "r²SCAN puts the magnetic metals Cr, Fe and Co too low in energy beside many of their compounds, so one that has been made can seem unstable, most of all where that element is among its competing phases.", "r²SCAN can give a metal moments that are too large, or that the real one lacks, and can choose the wrong order."], "structure": {"cell": {"a": 11.327, "b": 4.104, "c": 11.295}, "sites": [["Y", "4c", 0.0611, 0.25, 0.1207], ["Y", "4c", 0.2131, 0.25, 0.8015], ["Y", "4c", 0.3842, 0.25, 0.0582], ["Co", "4c", 0.1292, 0.25, 0.3578], ["Si", "4c", 0.2985, 0.25, 0.4889], ["Si", "4c", 0.4703, 0.25, 0.8137]], "relaxed_in": "r²SCAN", "starting_structure": "a calculated one from the Alexandria database"}, "values": {"sites": {"Y1": {"Vzz_1e21_V_per_m2": -4.01, "asymmetry": 0.54}, "Y2": {"Vzz_1e21_V_per_m2": -5.45, "asymmetry": 0.73}, "Y3": {"Vzz_1e21_V_per_m2": 6.79, "asymmetry": 0.64}, "Co": {"Vzz_1e21_V_per_m2": 6.01, "asymmetry": 0.57, "Vzz_axis": "at 89° to its shortest bond (to Si)", "isotope": "59Co", "quadrupole_coupling_size_MHz": 61.1, "highest_NQR_line_MHz": 12.6}, "Si1": {"Vzz_1e21_V_per_m2": 1.76, "asymmetry": 0.0}, "Si2": {"Vzz_1e21_V_per_m2": 1.05, "asymmetry": 0.17}}}, "ground_state": {"method": "r²SCAN", "program": "dft", "energy_above_hull_meV_per_atom": 13, "magnetic_order": "ferrimagnetic"}, "notes_on_the_results": {"notes": ["By Löwdin's projections, Co's d orbitals hold 7.90 electrons, and dxy + dx²−y² − (dxz + dyz)/2 − dz² is −0.06, with z along the axis of Vzz. These counts move charge from anions to cations, so they compare only between sites with like neighbours, and to about 0.03 electron. A positive imbalance makes Vzz more positive, but uneven p orbitals, which aren't counted, often outweigh it.", "At Y1, Y2, Y3, Si1 and Si2, a coarser mesh of k-points may change the gradient by up to a quarter, or by 0.04 × 10²¹ V/m² where it is small."]}, "run_times": {"this_property": ["r²SCAN single point with electric field gradients, 2 runs (24 atoms, spin-polarised): 2.2 min (192 k-points) and 4.1 min (352 k-points) on 16 vCPUs (AMD EPYC).", "r²SCAN single point (24 atoms, 192 k-points, spin-polarised): 3.2 min on 16 vCPUs (AMD EPYC).", "Together these used 2.5 vCPU-hours."]}}